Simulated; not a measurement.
{"material": "amorphous Ti₆₄Si₃₆ oxide", "family": "optical oxide films and glasses", "design": {"base": "Ti", "second": "Si", "second_percent": 36, "third": null, "third_percent": 0, "fourth": null, "fourth_percent": 0}, "nominal_atomic_percent": {"O": 66.67, "Si": 12.0, "Ti": 21.33}, "method": "One cell of this glass, which learned potentials quenched from the melt and DFT then relaxed. One cell's values scatter about the glass's. Springs kept the hot anions from pairing. So fast a quench leaves more disorder than a real glass has, and the composition may really crystallise or unmix. VASP then calculated the cells in r²SCAN+rVV10 at one k-point, without spin. A cell counts as relaxed if no force is over 0.15 eV/Å. A learned potential proposes how the ions follow a strain or a field, and directions in which it slides are pinned. That can leave one cell's modulus a fifth too high. The moduli are Voigt's averages, an upper bound. Neighbours are counted within 1.32 times the cation's usual distance to its three nearest anions, and their means are over the cations. The mean bond length averages each kind of bond's median. The formation energy is from the elements' crystals and molecules, whose runs had their own cutoff and k-meshes, with no correction. The electrons' responses are plain r²SCAN's. The spectrum is of independent electrons on a finer mesh, with the empty bands raised by HSE06's shift. Tauc's line is fitted where α is 30,000 to 200,000 per cm, and no gap is given where it ends well below the cells' lowest transitions. The index is at 633 nm, from ε∞ in a finite field, with that spectrum's dispersion.", "check_against_measurements": {"summary": "Against measurements on dense films and bulk glasses of oxides and oxynitrides, this method's mean error, and its root-mean-square error in a change, were: density 1% low and 5% (45 cases); Young's modulus 18% low and 21% (29 cases); index 1% high and 3% (34 cases); dielectric constant κ 3% low and 37% (76 cases); Tauc gap 13% low and 23% (31 cases, and 1 with no value). Over amorphous materials of all sorts, they were 1% high and 2% for 50 bond lengths, and 1% high and 13% for 53 coordination numbers. No formation energy or thermal conductivity was compared.", "properties": {"density": {"bar": "met", "least_change_taken_as_resolved": "12%"}, "Young's modulus": {"bar": "missed, with an error in a change of 21% (23% among films), against a bar of 11% and 64% for predicting no change", "least_change_taken_as_resolved": "26%"}, "refractive index": {"bar": "missed, with an error in a change of 4.1% among films, against a bar of 3.5% and 19% for predicting no change", "least_change_taken_as_resolved": "7%"}, "dielectric constant κ": {"bar": "missed, with an error in a change of 37% (45% among films), against a bar of 15% and 90% for predicting no change", "least_change_taken_as_resolved": "57%"}, "Tauc gap": {"bar": "missed, with an error in a change of 23%, against a bar of 9% and 39% for predicting no change", "least_change_taken_as_resolved": "26%"}, "mean bond length": {"bar": "missed, with an error in a change of 2.7% among films, against a bar of 2% and 22% for predicting no change", "least_change_taken_as_resolved": "4%"}, "mean coordination number": {"bar": "missed, with an error in a change of 13% (15% among films), against a bar of 10% and 69% for predicting no change", "least_change_taken_as_resolved": "17%"}}}, "atoms_in_the_cell": {"O": 66, "Si": 12, "Ti": 21}, "density_g_per_cm3": 3.21, "youngs_modulus_gpa": 97.32, "mean_coordination": 4.667, "mean_bond_length_angstrom": 1.792, "formation_energy_ev_per_atom": -3.157, "static_dielectric_constant": 12.418, "refractive_index": 2.006, "tauc_gap_ev": 4.472, "bulk_modulus_gpa": 72.731, "shear_modulus_gpa": 38.105, "electronic_dielectric_constant": 3.847, "hse06_gap_between_levels_at_gamma_ev": 4.355, "failures": [], "structure_from_the_learned_potential": {"cubic_cell_side_angstrom": 10.727, "positions_angstrom": {"O": [[2.429, 3.725, 6.619], [9.757, 1.108, 4.75], [4.023, 2.086, 4.444], [2.709, 10.444, 4.587], [0.747, 6.873, 0.757], [2.847, 7.743, 4.054], [1.76, 2.141, 0.765], [3.281, 6.195, 7.044], [7.411, 8.116, 1.873], [10.524, 1.215, 2.172], [0.764, 7.454, 8.931], [4.631, 6.513, 10.633], [7.799, 10.118, 0.275], [3.467, 5.518, 1.937], [8.24, 10.414, 2.925], [5.954, 6.013, 3.434], [6.237, 2.814, 3.08], [8.015, 4.569, 6.947], [3.768, 2.04, 8.971], [2.351, 5.166, 10.215], [5.71, 1.339, 10.575], [7.583, 4.261, 1.122], [9.886, 9.159, 1.113], [6.071, 3.271, 8.827], [9.054, 7.117, 7.522], [3.48, 5.202, 4.617], [4.894, 8.425, 2.878], [3.534, 8.244, 9.057], [0.316, 6.832, 6.055], [4.503, 3.807, 0.151], [7.288, 9.095, 8.516], [1.765, 2.062, 3.465], [10.251, 8.933, 4.578], [1.529, 10.067, 10.391], [4.152, 8.948, 6.283], [7.519, 5.491, 9.519], [5.938, 7.009, 7.85], [5.907, 0.141, 4.089], [8.714, 3.396, 3.468], [9.758, 2.32, 7.06], [8.521, 6.14, 4.86], [1.307, 9.072, 2.588], [7.979, 0.738, 8.529], [0.835, 2.129, 8.627], [3.503, 0.27, 2.387], [0.402, 3.897, 2.158], [7.284, 8.412, 4.361], [8.542, 7.631, 10.212], [8.717, 3.189, 9.628], [5.108, 4.446, 6.422], [5.409, 9.104, 10.686], [10.157, 0.929, 10.361], [9.873, 9.683, 7.879], [9.935, 5.1, 0.01], [5.284, 1.842, 6.671], [8.018, 1.844, 1.393], [7.334, 2.5, 5.594], [7.993, 10.227, 6.149], [1.523, 8.999, 6.429], [2.943, 0.476, 7.051], [8.951, 6.146, 2.293], [3.064, 8.408, 0.963], [5.139, 10.632, 8.39], [0.235, 4.86, 8.177], [10.448, 4.122, 5.622], [0.6, 6.39, 3.457]], "Si": [[5.02, 2.64, 9.889], [8.392, 4.546, 10.463], [3.538, 4.835, 6.194], [7.613, 3.127, 2.301], [3.02, 1.104, 3.703], [8.39, 8.637, 0.68], [3.742, 5.22, 0.363], [4.177, 8.08, 10.529], [2.843, 9.875, 6.126], [8.294, 10.068, 7.707], [0.911, 2.385, 2.142], [4.292, 1.098, 7.71]], "Ti": [[4.132, 6.342, 3.407], [4.303, 7.609, 7.541], [9.0, 10.184, 4.624], [1.0, 8.733, 0.853], [0.698, 3.449, 7.192], [7.6, 6.759, 3.404], [6.268, 10.47, 9.801], [0.105, 8.159, 7.425], [6.509, 9.397, 3.137], [7.611, 7.113, 8.677], [6.477, 3.518, 7.08], [1.261, 1.101, 10.111], [9.378, 5.628, 6.281], [9.117, 0.484, 1.363], [9.143, 2.739, 5.159], [0.956, 7.738, 4.504], [10.59, 5.632, 1.961], [9.467, 1.837, 8.814], [3.206, 9.2, 2.743], [5.805, 1.83, 4.595], [0.723, 5.819, 9.762]]}}, "structure_relaxed_by_dft": {"cubic_cell_side_angstrom": 10.745, "positions_angstrom": {"O": [[2.429, 3.734, 6.642], [9.807, 1.125, 4.775], [4.024, 2.064, 4.484], [2.715, 10.447, 4.585], [0.738, 6.886, 0.763], [2.843, 7.745, 4.038], [1.752, 2.138, 0.759], [3.296, 6.206, 7.052], [7.417, 8.146, 1.888], [10.529, 1.232, 2.176], [0.77, 7.476, 8.945], [4.651, 6.534, 10.66], [7.813, 10.143, 0.277], [3.458, 5.522, 1.934], [8.28, 10.421, 2.952], [5.954, 6.028, 3.429], [6.243, 2.837, 3.099], [8.043, 4.566, 6.942], [3.804, 2.067, 8.955], [2.36, 5.202, 10.224], [5.731, 1.354, 10.58], [7.606, 4.265, 1.128], [9.895, 9.182, 1.122], [6.109, 3.286, 8.836], [9.083, 7.122, 7.543], [3.486, 5.208, 4.626], [4.904, 8.45, 2.891], [3.556, 8.253, 9.064], [0.318, 6.843, 6.073], [4.514, 3.824, 0.134], [7.303, 9.107, 8.531], [1.772, 2.058, 3.46], [10.272, 8.941, 4.599], [1.513, 10.076, 10.412], [4.163, 8.955, 6.278], [7.547, 5.494, 9.521], [5.96, 7.01, 7.848], [5.943, 0.154, 4.088], [8.73, 3.4, 3.486], [9.772, 2.332, 7.086], [8.534, 6.156, 4.866], [1.312, 9.105, 2.583], [7.981, 0.737, 8.539], [0.825, 2.114, 8.644], [3.52, 0.268, 2.393], [0.394, 3.907, 2.155], [7.262, 8.409, 4.38], [8.54, 7.64, 10.238], [8.732, 3.183, 9.668], [5.115, 4.434, 6.429], [5.422, 9.132, 10.715], [10.156, 0.922, 10.383], [9.879, 9.697, 7.877], [9.951, 5.119, 0.006], [5.324, 1.834, 6.682], [8.013, 1.835, 1.418], [7.359, 2.491, 5.604], [8.005, 10.245, 6.145], [1.529, 9.01, 6.438], [2.967, 0.475, 7.05], [8.953, 6.169, 2.29], [3.069, 8.421, 0.961], [5.155, 10.642, 8.402], [0.225, 4.872, 8.204], [10.467, 4.137, 5.65], [0.585, 6.411, 3.46]], "Si": [[5.043, 2.661, 9.89], [8.413, 4.556, 10.484], [3.546, 4.837, 6.206], [7.624, 3.134, 2.314], [3.026, 1.1, 3.71], [8.399, 8.655, 0.685], [3.753, 5.238, 0.359], [4.189, 8.102, 10.545], [2.853, 9.887, 6.133], [8.295, 10.083, 7.711], [0.911, 2.395, 2.142], [4.316, 1.099, 7.714]], "Ti": [[4.126, 6.345, 3.407], [4.323, 7.621, 7.543], [9.046, 10.229, 4.637], [0.997, 8.743, 0.862], [0.695, 3.459, 7.218], [7.602, 6.769, 3.413], [6.278, 10.499, 9.822], [0.104, 8.171, 7.439], [6.516, 9.408, 3.157], [7.62, 7.123, 8.693], [6.497, 3.512, 7.084], [1.236, 1.091, 10.135], [9.392, 5.642, 6.292], [9.127, 0.482, 1.378], [9.161, 2.755, 5.18], [0.958, 7.746, 4.528], [10.6, 5.647, 1.974], [9.471, 1.838, 8.836], [3.215, 9.218, 2.748], [5.815, 1.844, 4.606], [0.723, 5.843, 9.78]]}}, "run_times": ["melt and quench on the learned potential PET-MAD-S 1.6 (with VASP's single points, to correct its pressure), 6 runs (99 to 102 atoms): 3,462 to 10,474 s each on 4 vCPUs (AMD EPYC, Intel Xeon).", "r²SCAN+rVV10 relaxation in VASP, 6 runs (99 to 102 atoms): 410 to 3,912 s each on 16 vCPUs (AMD EPYC, Intel Xeon).", "r²SCAN response to a field in VASP, 4 runs (99 to 102 atoms): 877 to 2,143 s each on 16 vCPUs (AMD EPYC, Intel Xeon).", "r²SCAN+rVV10 force constants in VASP, 4 runs (99 to 102 atoms): 906 to 2,073 s each on 16 vCPUs (AMD EPYC).", "r²SCAN+rVV10 elastic constants in VASP, 6 runs (99 to 102 atoms): 883 to 2,873 s each on 16 vCPUs (AMD EPYC, Intel Xeon).", "HSE06 levels in VASP, 4 runs (99 to 102 atoms): 209 to 266 s each on 16 vCPUs (AMD EPYC, Intel Xeon).", "r²SCAN optical spectrum in VASP, 4 runs (99 to 102 atoms): 674 to 1,056 s each on 16 vCPUs (AMD EPYC)."]}